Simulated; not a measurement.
{"material": "amorphous Si₆₀H₂₁N₁₉ at 2.312 g/cm³", "family": "covalent amorphous films", "design": {"base": "Si", "second": "H", "second_percent": 21, "third": "N", "third_percent": 19, "fourth": null, "fourth_percent": 0, "packing": 96}, "nominal_atomic_percent": {"H": 21.0, "N": 19.0, "Si": 60.0}, "method": "One cell of this glass, which learned potentials quenched from the melt and DFT then relaxed. One cell's values scatter about the glass's. Springs hindered gas molecules from forming while it was hot, and where there is Si they also hinder any O from bonding to C or H. The density is an input. So fast a quench leaves far more dangling bonds than a real film has, and the composition may really crystallise or unmix. VASP then calculated the cells in r²SCAN+rVV10 at one k-point, without spin. A learned potential proposes how the ions follow a strain or a field, and directions in which it slides are pinned. That can leave one cell's modulus a fifth too high. The moduli are Voigt's averages, an upper bound. Neighbours are counted within 0.4 Å of the sum of their covalent radii but not across four-membered rings, and their means are over the atoms other than hydrogen. The mean bond length averages each kind of bond's median, and leaves out bonds to hydrogen. The formation energy is from the elements' crystals and molecules, with no correction. The electrons' responses are plain r²SCAN's. The spectrum is of independent electrons on a finer mesh, with the empty bands raised by HSE06's shift. The index is at 633 nm, from ε∞ in a finite field, with that spectrum's dispersion.", "check_against_measurements": {"summary": "Against measurements on deposited films, at their measured densities, this method's mean error, and its root-mean-square error in a change, were: Young's modulus 15% high and 31% (9 cases, and 4 with no value); index 31% high and 76% (10 cases, and 7 with no value); dielectric constant κ 4% low and 23% (13 cases, and 1 with no value). Over amorphous materials of all sorts, they were 1% high and 2% for 50 bond lengths, and 1% high and 13% for 53 coordination numbers. The index did no better than predicting no change. No formation energy or thermal conductivity was compared.", "properties": {"Young's modulus": {"bar": "missed, with an error in a change of 31%, against a bar of 22% and 143% for predicting no change", "least_change_taken_as_resolved": "37%"}, "dielectric constant κ": {"bar": "missed, with an error in a change of 23%, against a bar of 15% and 40% for predicting no change", "least_change_taken_as_resolved": "27%"}, "mean bond length": {"bar": "missed, with an error in a change of 2.7% among films, against a bar of 2% and 22% for predicting no change", "least_change_taken_as_resolved": "4%"}, "mean coordination number": {"bar": "missed, with an error in a change of 13% (15% among films), against a bar of 10% and 69% for predicting no change", "least_change_taken_as_resolved": "17%"}}, "failed": {"refractive index": "an error in a change of 76%, against a bar of 3.5% and 18% for predicting no change"}}, "atoms_in_the_cell": {"H": 24, "N": 22, "Si": 69}, "density_g_per_cm3": 2.312, "youngs_modulus_gpa": 109.714, "mean_coordination": 3.747, "mean_bond_length_angstrom": 2.089, "formation_energy_ev_per_atom": -0.206, "pressure_gpa": 2.97, "refractive_index": 3.201, "bulk_modulus_gpa": 81.617, "shear_modulus_gpa": 42.993, "electronic_dielectric_constant": 8.376, "hse06_gap_between_levels_at_gamma_ev": 0.762, "failures": ["It gave no ions' response. The learned potential, which proposes the ions' moves, kept sliding into other minima."], "structure_from_the_learned_potential": {"cubic_cell_side_angstrom": 11.77, "positions_angstrom": {"H": [[11.495, 1.401, 4.342], [3.539, 3.667, 11.264], [3.325, 10.332, 0.855], [7.625, 6.458, 0.167], [8.11, 1.297, 11.111], [10.632, 2.229, 6.234], [4.907, 5.202, 10.649], [0.448, 1.642, 11.161], [1.871, 5.92, 8.872], [10.427, 2.723, 2.586], [11.252, 11.173, 1.32], [4.815, 11.546, 0.149], [11.096, 7.942, 7.876], [3.014, 8.753, 11.027], [1.656, 0.194, 1.277], [4.97, 0.407, 2.979], [7.081, 10.051, 2.603], [6.917, 9.723, 0.356], [2.602, 11.293, 3.369], [10.86, 6.777, 5.859], [2.877, 0.297, 10.611], [2.186, 2.557, 10.106], [11.301, 7.287, 0.63], [1.377, 10.526, 11.128]], "N": [[6.176, 7.037, 2.197], [0.582, 7.708, 10.132], [0.361, 4.925, 10.699], [1.031, 3.791, 8.185], [0.596, 1.079, 8.652], [10.01, 9.019, 2.014], [2.526, 11.442, 7.477], [10.223, 9.309, 11.087], [1.117, 9.341, 1.692], [3.57, 7.761, 1.696], [8.778, 11.233, 1.029], [10.517, 2.847, 9.644], [0.211, 10.163, 8.862], [0.103, 11.194, 6.224], [10.431, 5.446, 8.611], [3.955, 5.011, 1.793], [7.559, 8.936, 0.409], [1.628, 4.199, 1.118], [10.274, 0.135, 10.385], [11.51, 10.623, 3.829], [2.779, 6.247, 11.27], [5.312, 7.618, 11.338]], "Si": [[8.866, 3.052, 9.042], [10.152, 4.024, 3.681], [9.38, 4.651, 7.418], [5.235, 7.908, 5.903], [7.55, 6.76, 3.28], [2.814, 10.029, 4.146], [3.649, 7.656, 11.757], [2.243, 4.486, 2.726], [1.233, 4.173, 6.478], [3.02, 4.759, 0.305], [7.871, 7.618, 8.871], [7.193, 1.451, 8.801], [4.531, 6.564, 2.537], [1.43, 6.228, 10.224], [6.21, 3.202, 3.958], [4.782, 10.099, 5.348], [8.811, 9.622, 8.149], [7.917, 11.282, 2.597], [10.194, 2.669, 0.941], [5.078, 10.251, 9.096], [8.995, 9.253, 5.857], [9.31, 0.696, 11.729], [11.36, 1.39, 9.98], [5.628, 2.075, 10.382], [1.84, 2.326, 8.689], [6.674, 7.486, 0.603], [9.758, 7.592, 2.954], [1.242, 6.435, 3.55], [6.27, 1.114, 2.77], [1.884, 10.602, 0.737], [7.426, 7.586, 5.423], [8.085, 3.705, 0.979], [11.406, 10.037, 2.243], [10.445, 10.337, 9.702], [3.562, 10.079, 7.3], [9.133, 9.576, 0.642], [7.0, 11.047, 8.057], [7.966, 4.496, 3.186], [5.705, 8.087, 9.693], [11.07, 5.744, 2.423], [10.982, 0.128, 4.893], [6.145, 2.4, 0.854], [5.547, 5.088, 7.669], [9.458, 6.263, 9.88], [0.64, 9.872, 5.148], [4.458, 7.116, 7.988], [0.52, 8.472, 8.583], [0.031, 4.393, 0.558], [2.229, 8.361, 2.615], [10.805, 3.661, 5.842], [7.988, 4.564, 10.597], [2.4, 8.024, 7.317], [4.353, 0.156, 10.561], [2.875, 2.721, 5.54], [4.594, 3.384, 2.317], [6.524, 11.647, 5.81], [4.956, 3.788, 5.848], [10.895, 7.709, 11.056], [4.242, 6.089, 4.839], [8.677, 11.327, 4.815], [3.332, 1.239, 7.299], [2.627, 2.279, 3.256], [11.49, 4.245, 9.245], [2.054, 6.295, 5.724], [10.806, 8.046, 5.074], [5.658, 1.709, 6.99], [7.593, 6.073, 7.121], [5.789, 4.338, 9.844], [0.826, 11.399, 7.792]]}}, "structure_relaxed_by_dft": {"cubic_cell_side_angstrom": 11.77, "positions_angstrom": {"H": [[11.443, 1.401, 4.366], [3.531, 3.656, 11.235], [3.324, 10.35, 0.838], [7.692, 6.478, 0.194], [8.11, 1.333, 11.144], [10.634, 2.22, 6.238], [4.934, 5.208, 10.718], [0.47, 1.595, 11.168], [1.87, 5.916, 8.827], [10.44, 2.708, 2.61], [11.23, 11.179, 1.312], [4.957, 11.451, 0.174], [11.093, 7.95, 7.848], [3.043, 8.777, 10.964], [1.653, 0.216, 1.251], [4.999, 0.428, 3.025], [7.065, 10.043, 2.65], [6.901, 9.741, 0.38], [2.562, 11.338, 3.429], [10.88, 6.754, 5.863], [2.933, 0.263, 10.728], [2.164, 2.56, 10.096], [11.271, 7.26, 0.632], [1.381, 10.525, 11.104]], "N": [[6.18, 7.049, 2.193], [0.562, 7.69, 10.114], [0.368, 4.929, 10.687], [1.006, 3.784, 8.158], [0.569, 1.08, 8.643], [10.0, 8.999, 2.013], [2.508, 11.448, 7.486], [10.216, 9.29, 11.088], [1.114, 9.349, 1.668], [3.567, 7.787, 1.658], [8.77, 11.225, 1.048], [10.515, 2.845, 9.697], [0.195, 10.163, 8.864], [0.092, 11.17, 6.213], [10.418, 5.438, 8.598], [3.967, 5.042, 1.78], [7.546, 8.95, 0.41], [1.642, 4.267, 1.114], [10.246, 0.125, 10.4], [11.496, 10.61, 3.815], [2.786, 6.257, 11.239], [5.332, 7.597, 11.324]], "Si": [[8.859, 3.033, 9.038], [10.121, 4.022, 3.633], [9.363, 4.634, 7.396], [5.242, 7.936, 5.874], [7.532, 6.786, 3.302], [2.813, 10.046, 4.152], [3.656, 7.672, 11.721], [2.256, 4.501, 2.731], [1.234, 4.187, 6.45], [3.042, 4.769, 0.279], [7.868, 7.581, 8.867], [7.19, 1.421, 8.82], [4.522, 6.61, 2.538], [1.443, 6.227, 10.191], [6.213, 3.199, 3.993], [4.793, 10.118, 5.333], [8.818, 9.578, 8.171], [7.901, 11.277, 2.609], [10.184, 2.717, 0.909], [5.077, 10.239, 9.087], [9.033, 9.264, 5.891], [9.295, 0.692, 11.755], [11.357, 1.371, 10.0], [5.629, 2.06, 10.399], [1.823, 2.326, 8.672], [6.69, 7.484, 0.597], [9.751, 7.586, 2.977], [1.264, 6.461, 3.539], [6.289, 1.136, 2.773], [1.882, 10.622, 0.717], [7.44, 7.62, 5.443], [8.066, 3.725, 0.987], [11.398, 10.034, 2.225], [10.424, 10.328, 9.701], [3.56, 10.098, 7.279], [9.125, 9.569, 0.645], [7.029, 11.007, 8.091], [7.92, 4.512, 3.189], [5.712, 8.076, 9.68], [11.083, 5.757, 2.419], [10.955, 0.102, 4.884], [6.129, 2.412, 0.862], [5.519, 5.079, 7.66], [9.441, 6.233, 9.885], [0.643, 9.858, 5.124], [4.476, 7.13, 7.967], [0.516, 8.474, 8.573], [0.055, 4.441, 0.563], [2.245, 8.394, 2.601], [10.815, 3.644, 5.81], [7.973, 4.542, 10.583], [2.405, 8.026, 7.308], [4.406, 0.101, 10.621], [2.876, 2.746, 5.504], [4.627, 3.421, 2.33], [6.518, 11.628, 5.882], [4.975, 3.707, 5.905], [10.885, 7.686, 11.051], [4.269, 6.128, 4.803], [8.658, 11.318, 4.828], [3.304, 1.243, 7.253], [2.639, 2.3, 3.221], [11.484, 4.245, 9.241], [2.086, 6.304, 5.705], [10.823, 8.043, 5.104], [5.632, 1.698, 7.034], [7.568, 6.055, 7.101], [5.756, 4.336, 9.858], [0.806, 11.399, 7.785]]}}, "run_times": ["melt and quenches on learned NEPs in LAMMPS, and an anneal on PET-MAD-S 1.6, 6 runs (115 atoms): 2,818 to 2,961 s each on 4 vCPUs (Intel Xeon).", "r²SCAN+rVV10 relaxation in VASP, 6 runs (115 atoms): 483 to 1,259 s each on 16 vCPUs (AMD EPYC, Intel Xeon).", "r²SCAN response to a field in VASP, 4 runs (115 atoms): 987 to 3,382 s each on 16 vCPUs (AMD EPYC, Intel Xeon).", "r²SCAN+rVV10 force constants in VASP, with no result: 710 s on 16 vCPUs (AMD EPYC).", "r²SCAN+rVV10 elastic constants in VASP, 6 runs (115 atoms): 956 to 1,716 s each on 16 vCPUs (AMD EPYC).", "HSE06 levels in VASP, 4 runs (115 atoms): 85 to 176 s each on 16 vCPUs (AMD EPYC, Intel Xeon).", "r²SCAN optical spectrum in VASP, 4 runs (115 atoms): 357 to 639 s each on 16 vCPUs (AMD EPYC, Intel Xeon).", "r²SCAN+rVV10 force constants in VASP, 3 runs (115 atoms): 488 to 1,039 s each on 16 vCPUs (AMD EPYC, Intel Xeon)."]}